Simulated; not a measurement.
{"formula": "Co7(HPO4)4(PO4)2", "space_group": "P-1", "property": "orbital make-up of the electronic states", "method": {"name": "r²SCAN+U (U = 2.3 eV on Co), with Löwdin's projections of the states", "program": "our DFT code", "known_error": "In our tests on eleven compounds of Cr to Ni, VASP's U, which acts on other orbitals than our DFT code's, gave the d states 1 to 9 points more of the valence edge, in one made the lowest empty state another band's, and moved the d states' centre up by up to 0.4 eV and the anion's p down by up to 0.6 in the five where those were compared, while another choice of orbitals often changes a share by 10 to 60% of itself."}, "notes": ["Our DFT code projects the states on free atoms' orbitals, made orthogonal by Löwdin's method, and our own script averages over energy, so counts and shares are approximate.", "A shell's centre is the mean energy of the middle 80% of its filled states, over all its element's atoms, and its marks are the means around their 10% and 90% points. Its count includes its share of the bonds, so a formally empty shell has one too.", "Energies are from the valence-band top, and states are counted down to −12 eV. A shell may have gaps between its marks, so its centre is a mean and needn't be a level. Weight in a distant band can pull a mark far out, and the centre too.", "The U lowers the filled states of the shell that it acts on and raises the empty ones, so these figures depend on its size.", "The shares of the highest filled and the lowest empty state are means over any states that are degenerate with them. Those within 0.3 eV can differ, since a flatter band nearby can outweigh that state.", "The rest of the states lies in shells that aren't named, such as most elements' outer s, or in no orbital, as between the atoms. Most metals' empty p shells aren't projected on, so their neighbours' counts and shares take in part of that weight.", "The remaining notes are on the crystal's structure and ground state.", "In our tests on oxides, the gap in r²SCAN with a U missed measured ones by 0.5 eV on average, and was about as often too wide as too narrow.", "r²SCAN+U can choose the wrong magnetic order, or give one to a crystal that really has none."], "caution": "Some of these results are doubtful; see the notes after them.", "structure": {"cell": {"a": 6.472, "b": 7.876, "c": 9.513, "alpha": 104.54, "beta": 109.31, "gamma": 101.13}, "sites": [["Co", "1a", 0, 0, 0], ["Co", "2i", 0.0522, 0.7128, 0.5136], ["Co", "2i", 0.2881, 0.8135, 0.2862], ["Co", "2i", 0.3867, 0.4594, 0.1098], ["H", "2i", 0.1789, 0.8742, 0.8089], ["H", "2i", 0.371, 0.4201, 0.5619], ["P", "2i", 0.0843, 0.5799, 0.827], ["P", "2i", 0.2262, 0.1445, 0.7794], ["P", "2i", 0.4115, 0.2316, 0.3722], ["O", "2i", 0.0158, 0.1701, 0.6635], ["O", "2i", 0.0522, 0.5435, 0.653], ["O", "2i", 0.1075, 0.7835, 0.9038], ["O", "2i", 0.1264, 0.543, 0.1658], ["O", "2i", 0.207, 0.9323, 0.727], ["O", "2i", 0.2249, 0.1868, 0.9466], ["O", "2i", 0.2585, 0.0509, 0.2388], ["O", "2i", 0.274, 0.2961, 0.4768], ["O", "2i", 0.3025, 0.5355, 0.9119], ["O", "2i", 0.3794, 0.7966, 0.5109], ["O", "2i", 0.4492, 0.2435, 0.7732], ["O", "2i", 0.4795, 0.3855, 0.3121]], "relaxed_in": "r²SCAN+U (U = 2.3 eV on Co)", "starting_structure": "a measured one from the Crystallography Open Database"}, "values": {"filled_shells": {"Co 3d": {"electrons_per_atom": 7.2, "centre_eV": -2.56, "lower_mark_eV": -5.5, "upper_mark_eV": -0.5}, "H 1s": {"electrons_per_atom": 0.4, "centre_eV": -8.64, "lower_mark_eV": -10.2, "upper_mark_eV": -5.2}, "P 3p": {"electrons_per_atom": 1.1, "centre_eV": -6.16, "lower_mark_eV": -8.1, "upper_mark_eV": -3.0}, "O 2p": {"electrons_per_atom": 5.1, "centre_eV": -4.0, "lower_mark_eV": -7.8, "upper_mark_eV": -1.3}}, "shares_within_0.3_eV_of_the_valence_band_top_percent": {"Co 3d": 69, "O 2p": 29, "the rest": 1}, "shares_within_0.3_eV_of_the_conduction_band_bottom_percent": {"Co 3d": 94, "O 2p": 3, "P 3p": 1, "the rest": 2}, "shares_of_the_highest_filled_state_percent": {"Co 3d": 66, "O 2p": 33, "the rest": 1}, "shares_of_the_lowest_empty_state_percent": {"Co 3d": 96, "O 2p": 2, "P 3p": 1, "the rest": 1}}, "ground_state": {"method": "r²SCAN+U", "program": "our DFT code", "energy_above_hull_meV_per_atom": 0, "magnetic_order": "antiferromagnetic"}, "notes_on_the_results": {"notes": ["What a shell has below the lowest energy that is counted, as in the 2s bands of N, O and F, is left out, so its count can be short. That limit may run through a band here, so the marks and centres of H 1s may depend on it.", "The remaining notes are on the crystal's structure and ground state.", "The electrons with a U may settle in several states, and this is the lowest that a search found in this cell."]}, "run_times": {"this_property": ["Our DFT code, r²SCAN+U single point with density of states (82 atoms, 3×3×3 k-mesh, 294-point k-mesh for the density of states, spin-polarised): 22 min on 16 vCPUs (AMD EPYC)."]}}